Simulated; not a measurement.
{"material": "amorphous SiO₂/largely crystalline HfO₂ with an oxide layer of 50% Ce and 50% Po", "family": "dipole layers between amorphous silica and largely crystalline hafnia", "design": {"dopant": "Ce", "codopant": "Po", "share": 50}, "added_cations_1e14_per_cm2": {"Ce": 3.63, "Po": 3.63}, "method": "Learned potentials made this structure. NEP89 quenched the two films, and PET-MAD relaxed them, and then, with every mass set to 25 u, melted the middle of the stack at 5000 K, held it at 3200 K for 4.5 ps, cooled it to 1400 K in 9 ps and then to 100 K, and relaxed it. r²SCAN at 500 eV (PAW, Γ point, dipole correction) then relaxed it for up to 12 steps, towards 0.12 eV/Å. Atoms tagged 0 stayed where the potentials put them, and those tagged 2 moved as one body. The undoped stacks' and crystalline oxides' values were calculated beforehand in the DFT code, with the same PAW files. A threshold shift is the vacuum step of a blank, which is the same stack with a layer of HfO₂, less this stack's.", "check_against_measurements": "This method missed its check: for six elements, differences between mean shifts were 0.32 V off, where 0.25 was allowed and predicting no change gives 0.44. That supports a large change's direction, and not its size. The other quantities are unchecked. No measured shift was compared for Ce. No measured shift was compared for Po.", "limits": "There is no silicon channel, gate metal or fixed charge, and the layer was put at the interface by hand. The potentials have no explicit long-range electrostatics. PET-MAD's energies favour large dipoles more than r²SCAN's do, so it probably exaggerates differences between layers. The slab's free faces can set its gap. The melt's height is fixed by an assumed volume for each oxide, which the added thickness mostly repeats.", "note": "This is one small glass. Its step scatters from glass to glass by 0.6 to 1.2 V, depending on the layer, so only the mean of many is a prediction. A state's shares are as the DFT code divides it among the atoms, and another division would give other shares.", "zero_of_the_shifts": "The blank only adds HfO₂ to HfO₂, which should shift nothing, yet its vacuum step lies 0.26 ± 0.05 V from that of the stack with no layer, for an unknown cause. So the zero of these shifts is unsure by about that much, and those from the blank were mostly more negative than the measured ones.", "threshold_shift_of_all_cells_V": {"mean": -0.741, "standard_error": 0.06, "cells": 122, "mean_from_the_stack_with_no_layer": -0.474}, "r2SCAN": {"vacuum_step_hafnia_less_silica_eV": -1.141, "slab_gap_eV": 1.72, "highest_filled_state_shares": {"O": 0.95, "Si": 0.0, "Hf": 0.04, "Ce": 0.0, "Po": 0.0}, "lowest_empty_state_shares": {"O": 0.03, "Si": 0.0, "Hf": 0.0, "Ce": 0.96, "Po": 0.0}, "threshold_shift_V": -0.482, "largest_force_left_eV_per_angstrom": 0.262, "dopants": {"Ce": {"effective_coordination_number": 4.88, "oxygen_bond_angstrom": 2.251, "share_of_its_oxygens_on_Si": 0.41, "share_of_its_oxygens_on_Hf": 0.55}, "Po": {"effective_coordination_number": 4.57, "oxygen_bond_angstrom": 2.143, "share_of_its_oxygens_on_Si": 0.47, "share_of_its_oxygens_on_Hf": 0.53}}, "Si_O_Si_bridges": 39, "oxygens_on_one_Si": 18, "O_O_bonds": 0}, "structure_from_the_learned_potentials": {"cell_angstrom": [10.5, 10.5, 29.0], "elements": "O Si O Si O O O Si Si Si Si O O O O O O O Si O O O O O O O O Si Si O O O Si Si Si Si O O O O O Si O Si Si O O Si O O O Si Si Si O O Si O O O O O O O O O O Si Si O O Si O O O O Hf O Hf O Hf O O O O O O O Hf O O O O Hf O Hf Hf Hf Hf Hf O O O O O O O O Hf Hf O O O O O O O O Hf Hf O O Hf O Hf O O Hf O Hf O Hf O O Hf O Hf O Hf Hf O Hf O O O O O O O Ce O Po O Ce O O O Po O Ce O O Ce Po O Po O O", "tags": "111000110111011110001100110111010010110011110001111000000001000001000001122112111111121221121221221122221211112111222112122222222112112122121122111111111111111111111111", "positions_angstrom": [[0.328, 5.709, 11.562], [3.43, 1.318, 11.941], [6.591, 2.244, 9.846], [8.991, 2.382, 6.11], [5.299, 9.043, 7.009], [9.316, 6.219, 5.024], [3.213, 10.293, 12.397], [6.514, 1.512, 11.327], [4.609, 7.704, 7.592], [2.401, 9.029, 12.991], [3.07, 2.421, 14.652], [1.854, 9.788, 9.522], [9.418, 9.768, 7.372], [2.423, 8.977, 17.137], [6.892, 5.663, 9.404], [7.895, 9.997, 13.908], [4.319, 5.109, 9.345], [3.86, 3.095, 7.898], [1.38, 1.75, 6.469], [6.755, 5.609, 5.017], [2.736, 1.561, 10.482], [4.892, 7.589, 9.196], [10.026, 8.776, 5.023], [5.055, 3.831, 5.758], [2.833, 2.335, 13.036], [8.963, 1.47, 9.725], [8.08, 2.36, 7.464], [5.435, 6.166, 9.816], [1.716, 5.64, 10.726], [1.978, 7.121, 10.081], [10.437, 7.407, 7.222], [10.008, 2.617, 12.771], [5.292, 5.45, 5.69], [2.692, 6.386, 6.041], [2.544, 0.691, 9.125], [8.342, 5.941, 8.65], [2.837, 5.15, 11.828], [9.369, 5.086, 9.532], [0.071, 2.704, 6.383], [8.96, 0.892, 5.406], [1.876, 4.502, 9.544], [9.117, 4.844, 16.72], [2.007, 9.115, 14.504], [1.238, 8.553, 10.307], [9.948, 10.167, 5.874], [8.339, 5.241, 7.209], [8.464, 3.611, 5.191], [7.627, 1.504, 8.776], [1.142, 8.828, 11.911], [7.544, 4.421, 16.438], [5.004, 1.602, 11.838], [4.161, 2.634, 6.376], [5.199, 0.071, 7.524], [8.218, 5.172, 5.59], [0.951, 0.298, 5.871], [2.693, 2.35, 5.704], [10.4, 7.28, 5.591], [2.547, 5.174, 7.134], [3.906, 0.121, 8.503], [10.231, 8.518, 9.699], [8.208, 7.57, 8.491], [5.4, 6.366, 7.057], [3.919, 6.022, 5.007], [6.625, 0.3, 8.232], [1.715, 1.569, 8.033], [4.125, 1.287, 15.124], [4.995, 1.237, 6.398], [9.597, 8.398, 8.222], [3.162, 4.442, 8.462], [3.12, 7.67, 6.935], [1.366, 6.71, 5.19], [9.648, 6.346, 12.639], [7.495, 2.419, 12.236], [1.812, 9.696, 23.989], [1.813, 6.198, 23.993], [0.126, 1.033, 18.225], [3.999, 1.07, 19.845], [1.81, 2.695, 23.989], [6.586, 9.761, 18.733], [0.285, 5.844, 20.3], [9.229, 0.972, 19.794], [2.842, 9.438, 19.986], [9.447, 1.572, 15.543], [0.156, 2.926, 20.321], [5.12, 8.213, 18.415], [4.217, 4.448, 21.98], [5.291, 0.848, 18.236], [9.466, 4.454, 21.978], [2.963, 7.947, 23.565], [5.356, 9.868, 20.379], [8.24, 6.335, 19.806], [9.47, 7.946, 21.98], [7.868, 8.256, 18.208], [2.959, 0.946, 23.562], [6.738, 0.949, 22.176], [0.43, 2.466, 16.804], [0.377, 9.696, 22.46], [5.628, 6.198, 22.464], [3.926, 7.711, 19.87], [4.728, 4.34, 19.802], [9.463, 0.952, 21.977], [1.492, 4.448, 22.175], [9.503, 9.7, 23.928], [9.501, 2.7, 23.929], [9.597, 4.045, 18.09], [9.505, 6.198, 23.935], [8.007, 0.646, 17.964], [0.146, 9.824, 20.356], [9.292, 8.05, 19.742], [8.794, 4.398, 19.993], [6.742, 4.449, 22.174], [3.441, 7.787, 12.67], [2.996, 3.041, 20.028], [10.043, 4.067, 15.61], [4.213, 0.947, 21.979], [7.064, 6.197, 23.992], [4.254, 9.699, 23.937], [0.225, 8.194, 18.366], [3.353, 4.994, 16.727], [8.209, 0.948, 23.561], [4.617, 3.612, 17.803], [4.254, 6.195, 23.933], [8.213, 7.947, 23.563], [1.497, 7.947, 22.173], [2.959, 4.445, 23.563], [7.061, 2.7, 23.99], [6.744, 7.946, 22.175], [5.624, 2.699, 22.463], [7.063, 9.696, 23.99], [1.501, 4.312, 19.604], [8.077, 2.54, 20.013], [5.625, 9.697, 22.464], [3.118, 5.766, 19.222], [8.68, 5.026, 12.654], [0.374, 2.698, 22.46], [1.703, 3.89, 17.643], [8.211, 4.448, 23.563], [1.488, 0.947, 22.173], [1.388, 9.87, 18.664], [0.376, 6.199, 22.464], [6.876, 1.835, 15.639], [8.022, 10.472, 15.914], [4.219, 7.953, 21.982], [4.251, 2.697, 23.932], [6.256, 9.636, 16.498], [8.723, 7.611, 12.021], [2.006, 6.3, 16.137], [8.13, 9.771, 20.133], [5.357, 6.274, 20.375], [0.514, 7.768, 15.935], [10.376, 6.846, 13.958], [4.196, 5.983, 12.993], [6.995, 10.421, 11.273], [6.73, 6.494, 17.848], [9.645, 9.292, 15.993], [2.796, 0.831, 18.189], [9.12, 6.414, 16.769], [8.567, 3.01, 14.252], [5.418, 2.535, 20.382], [4.013, 10.203, 16.516], [5.006, 6.096, 16.659], [6.734, 4.545, 19.026], [9.256, 3.441, 10.964], [8.74, 9.698, 12.164], [1.723, 2.045, 15.457], [6.587, 2.67, 17.553], [5.458, 6.22, 11.458], [3.51, 3.966, 14.99]]}, "structure_after_r2SCAN": {"cell_angstrom": [10.5, 10.5, 29.0], "elements": "O Si O Si O O O Si Si Si Si O O O O O O O Si O O O O O O O O Si Si O O O Si Si Si Si O O O O O Si O Si Si O O Si O O O Si Si Si O O Si O O O O O O O O O O Si Si O O Si O O O O Hf O Hf O Hf O O O O O O O Hf O O O O Hf O Hf Hf Hf Hf Hf O O O O O O O O Hf Hf O O O O O O O O Hf Hf O O Hf O Hf O O Hf O Hf O Hf O O Hf O Hf O Hf Hf O Hf O O O O O O O Ce O Po O Ce O O O Po O Ce O O Ce Po O Po O O", "tags": "111000110111011110001100110111010010110011110001111000000001000001000001122112111111121221121221221122221211112111222112122222222112112122121122111111111111111111111111", "positions_angstrom": [[0.281, 5.838, 11.413], [3.474, 1.402, 11.781], [6.803, 2.311, 9.828], [8.991, 2.382, 6.11], [5.299, 9.043, 7.009], [9.316, 6.219, 5.024], [3.217, 10.401, 12.257], [6.573, 1.486, 11.248], [4.609, 7.704, 7.592], [2.508, 9.12, 12.902], [3.357, 2.386, 14.448], [1.843, 9.818, 9.516], [9.418, 9.768, 7.372], [2.835, 8.649, 17.139], [6.916, 5.669, 9.446], [8.153, 10.04, 13.615], [4.338, 5.115, 9.311], [3.86, 3.095, 7.898], [1.38, 1.75, 6.469], [6.755, 5.609, 5.017], [2.707, 1.652, 10.382], [4.91, 7.586, 9.188], [10.026, 8.776, 5.023], [5.055, 3.831, 5.758], [2.98, 2.46, 12.866], [9.025, 1.226, 9.646], [8.08, 2.36, 7.464], [5.432, 6.169, 9.886], [1.73, 5.684, 10.718], [2.037, 7.151, 10.041], [10.437, 7.407, 7.222], [10.022, 2.642, 12.492], [5.292, 5.45, 5.69], [2.692, 6.386, 6.041], [2.544, 0.698, 9.099], [8.342, 5.941, 8.65], [2.703, 5.263, 11.947], [9.434, 5.095, 9.444], [0.071, 2.704, 6.383], [8.96, 0.892, 5.406], [1.901, 4.521, 9.562], [9.366, 4.896, 16.38], [2.2, 9.252, 14.458], [1.281, 8.557, 10.291], [9.948, 10.167, 5.874], [8.339, 5.241, 7.209], [8.464, 3.611, 5.191], [7.696, 1.434, 8.741], [1.191, 8.85, 11.9], [7.798, 4.502, 16.1], [5.039, 1.611, 11.585], [4.161, 2.634, 6.376], [5.199, 0.071, 7.524], [8.218, 5.172, 5.59], [0.951, 0.298, 5.871], [2.693, 2.35, 5.704], [10.4, 7.28, 5.591], [2.547, 5.174, 7.134], [3.906, 0.121, 8.503], [10.262, 8.518, 9.686], [8.208, 7.57, 8.491], [5.4, 6.366, 7.057], [3.919, 6.022, 5.007], [6.625, 0.3, 8.232], [1.715, 1.569, 8.033], [4.384, 1.18, 14.786], [4.995, 1.237, 6.398], [9.597, 8.398, 8.222], [3.162, 4.442, 8.462], [3.12, 7.67, 6.935], [1.366, 6.71, 5.19], [9.581, 6.394, 12.439], [7.518, 2.308, 12.255], [1.944, 9.751, 23.538], [1.945, 6.254, 23.542], [0.368, 1.078, 17.837], [4.097, 1.156, 19.401], [1.942, 2.751, 23.539], [6.811, 9.808, 18.327], [0.437, 5.926, 19.85], [9.427, 1.025, 19.369], [2.97, 9.675, 19.7], [9.65, 1.64, 15.178], [0.265, 2.965, 19.888], [5.407, 8.286, 17.907], [4.349, 4.504, 21.529], [5.513, 0.926, 17.877], [9.599, 4.509, 21.528], [3.095, 8.002, 23.114], [5.456, 9.764, 19.907], [8.367, 6.384, 19.39], [9.602, 8.001, 21.529], [8.107, 8.326, 17.763], [3.091, 1.002, 23.111], [6.87, 1.004, 21.725], [0.618, 2.489, 16.379], [0.509, 9.752, 22.009], [5.76, 6.253, 22.013], [4.155, 7.992, 19.376], [4.827, 4.437, 19.379], [9.596, 1.008, 21.526], [1.624, 4.504, 21.724], [9.635, 9.756, 23.477], [9.633, 2.756, 23.478], [9.806, 4.112, 17.77], [9.637, 6.253, 23.484], [8.223, 0.72, 17.59], [0.294, 9.858, 19.898], [9.468, 8.074, 19.31], [8.873, 4.434, 19.602], [6.874, 4.505, 21.723], [3.585, 7.93, 12.64], [3.089, 3.073, 19.526], [10.259, 4.124, 15.265], [4.345, 1.003, 21.528], [7.196, 6.253, 23.542], [4.386, 9.754, 23.486], [0.439, 8.198, 17.962], [3.543, 5.113, 16.403], [8.341, 1.004, 23.11], [4.811, 3.672, 17.406], [4.386, 6.251, 23.482], [8.345, 8.002, 23.113], [1.629, 8.003, 21.723], [3.092, 4.501, 23.113], [7.193, 2.755, 23.54], [6.876, 8.002, 21.724], [5.756, 2.754, 22.012], [7.195, 9.752, 23.539], [1.58, 4.376, 19.118], [8.178, 2.556, 19.515], [5.757, 9.752, 22.014], [3.272, 5.754, 18.603], [8.652, 5.052, 12.463], [0.506, 2.754, 22.01], [1.83, 4.034, 17.143], [8.343, 4.504, 23.112], [1.62, 1.003, 21.722], [1.576, 9.871, 18.273], [0.508, 6.254, 22.013], [7.138, 1.902, 15.306], [8.31, 10.513, 15.576], [4.351, 8.009, 21.532], [4.383, 2.753, 23.481], [6.5, 9.732, 16.094], [8.657, 7.66, 11.832], [2.653, 6.306, 15.038], [8.291, 9.818, 19.744], [5.42, 6.38, 19.89], [0.717, 7.753, 15.589], [10.28, 6.921, 13.784], [4.061, 6.062, 13.148], [6.978, 10.383, 11.149], [6.934, 6.529, 17.41], [9.968, 9.387, 15.692], [3.032, 0.742, 17.647], [9.445, 6.461, 16.491], [8.559, 3.07, 14.053], [5.529, 2.606, 19.925], [4.22, 10.03, 16.11], [5.26, 6.154, 16.218], [6.872, 4.574, 18.651], [9.243, 3.436, 10.805], [8.795, 9.711, 11.81], [1.999, 1.966, 15.208], [6.734, 2.686, 17.313], [5.361, 6.2, 11.496], [3.871, 3.868, 14.83]]}, "run_times": ["melt and quench of 2 cells with the learned potential PET-MAD, 64 runs (168 atoms): 2,161 to 6,933 s each on 4 vCPUs (AMD EPYC, Intel Xeon).", "r²SCAN relaxation, 127 runs (168 atoms): 713 to 6,654 s each on 16 vCPUs (AMD EPYC, Intel Xeon).", "HSE06 single point, 4 runs (168 atoms): 959 to 1,657 s each on 16 vCPUs (AMD EPYC, Intel Xeon).", "r²SCAN relaxation, with no result as it passed its time limit: 21,604 s on 16 vCPUs (Intel Xeon)."]}